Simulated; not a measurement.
{"formula": "La2Bi2Ti3O12", "space_group": "I4/mmm", "property": "Seebeck coefficient against doping and temperature", "of": {"carriers": "holes"}, "method": {"name": "Boltzmann equation at a constant relaxation time, on r²SCAN's bands with spin–orbit coupling", "program": "The DFT code and BoltzTraP2 26.3.1", "known_error": "In our only tests with gaps over 1 eV in r²SCAN, on three oxides and TiCoSb, whose gaps reach 2.2 eV, it fell short of all 14 measured coefficients, typically by a third. Our checks add no k-points between the lines that a note describes, so a value can occasionally be off by several times what they show, above all where many bands cross near an edge, as in a supercell."}, "notes": ["Each mass is that of one parabolic band with as many holes and the same conductivity or Seebeck coefficient.", "While one sign of carrier conducts, the coefficient depends on how the relaxation time changes with energy, and not on its length. The second set of values has scattering in proportion to the density of states, which in doped crystals missed measurements by more, nearly always falling short, and sometimes had the wrong sign.", "Doping only moves the Fermi level in the static crystal's bands, which is crude at 10²¹ per cm³. Phonon drag and polarons are left out, and whether the crystal can be so doped or so heated isn't calculated."], "caution": "Some of these results are doubtful; see the notes after them.", "structure": {"cell": {"a": 3.824, "c": 32.897}, "sites": [["La", "4e", 0, 0, 0.4342], ["Bi", "4e", 0, 0, 0.2883], ["Ti", "2a", 0, 0, 0], ["Ti", "4e", 0, 0, 0.1293], ["O", "4c", 0, 0.5, 0], ["O", "4d", 0, 0.5, 0.25], ["O", "4e", 0, 0, 0.0588], ["O", "4e", 0, 0, 0.183], ["O", "8g", 0, 0.5, 0.1164]], "relaxed_in": "r²SCAN", "starting_structure": "a calculated one from the Materials Project"}, "values": {"net_doping_per_cm3": [1e+18, 1e+19, 1e+20, 1e+21], "seebeck_coefficient_microvolt_per_K": {"300 K": [653, 457, 276, 155], "600 K": [802, 604, 408, 223], "900 K": [847, 649, 451, 255]}, "seebeck_coefficient_with_scattering_by_density_of_states_microvolt_per_K": {"300 K": [538, 340, 144, 26], "600 K": [677, 479, 285, 128], "900 K": [761, 563, 367, 189]}, "seebeck_coefficient_by_axis_microvolt_per_K": {"a": {"300 K": [652, 456, 275, 155], "600 K": [802, 604, 408, 224], "900 K": [847, 649, 451, 255]}, "c": {"300 K": [782, 583, 375, 152], "600 K": [804, 605, 406, 204], "900 K": [844, 645, 447, 250]}}, "conductivity_over_relaxation_time_1e18_per_ohm_m_s": {"300 K": [0.014, 0.14, 1.3, 10], "600 K": [0.01, 0.1, 1.0, 9.3], "900 K": [0.0089, 0.089, 0.89, 8.6]}, "conductivity_over_relaxation_time_by_axis_1e18_per_ohm_m_s": {"a": {"300 K": [0.021, 0.21, 2.0, 15], "600 K": [0.015, 0.15, 1.5, 14], "900 K": [0.013, 0.13, 1.3, 13]}, "c": {"300 K": [0.00047, 0.0048, 0.054, 0.67], "600 K": [0.0005, 0.005, 0.05, 0.49], "900 K": [0.00043, 0.0043, 0.043, 0.41]}}, "fermi_level_below_the_valence_band_top_eV": {"300 K": [-0.13, -0.07, 0.0, 0.08], "600 K": [-0.34, -0.22, -0.1, 0.03], "900 K": [-0.57, -0.39, -0.21, -0.02]}, "conductivity_mass_in_electron_masses": {"300 K": [2.0, 2.0, 2.1, 2.8], "600 K": [2.8, 2.8, 2.8, 3.0], "900 K": [3.2, 3.2, 3.2, 3.3]}, "seebeck_mass_in_electron_masses": {"300 K": [3.5, 3.5, 3.9, 6.4], "600 K": [5.4, 5.5, 5.5, 5.9], "900 K": [5.1, 5.1, 5.1, 5.1]}, "highest_power_factor_over_relaxation_time_1e10_W_per_m_K2_s": {"300 K": 25, "600 K": 47, "900 K": 56}, "doping_at_that_power_factor_per_cm3": {"300 K": 1e+21, "600 K": 1e+21, "900 K": 1e+21}, "seebeck_coefficient_at_that_power_factor_microvolt_per_K": {"300 K": 155, "600 K": 223, "900 K": 255}, "gap_of_these_bands_eV": 2.59}, "ground_state": {"method": "r²SCAN", "program": "dft", "energy_above_hull_meV_per_atom": 2, "magnetic_order": "none"}, "notes_on_the_results": {"notes": ["The bands have a gap of 2.59 eV, against a gap of 2.59 eV without spin–orbit coupling. r²SCAN puts empty f bands too low and filled ones too high, so these results would be unreliable if the narrow f bands of La lay near a band edge, which this calculation doesn't tell.", "The sums count the calculated bands' states within 1.2 eV of the band edges, with BoltzTraP2's limit on the Fermi function's argument (fd._FD_XMAX) set to 60. For the second set, our script finds the mean squared velocity at each energy in bins of 0.005 meV, on up to eight randomly shifted k-meshes.", "BoltzTraP2 interpolated the bands from 469 k-points that symmetry leaves distinct, and misses further points near the edges by about 1 meV. The crystal's lattice planes lie up to 16.4 Å apart, so each k-point near a band edge was put on a line of 16 across the zone, at right angles to those planes. As a check, the sums were repeated with lines of half as many, and with a Fourier series that is smoother from one line to the next, each time with other random shifts. That changes the given tables of Seebeck coefficients and conductivities by 5% or less, with a coefficient's size taken as at least 86 μV/K and at most 500.", "The values without an axis are for grains of all orientations side by side. It can conduct under 5% as well along c as it does at best, so the coefficient there is of little use.", "The highest power factor is sought among the dopings of 10¹⁷ to 10²¹ per cm³ that give the coefficient the carriers' own sign, and leave the Fermi level within 0.5 eV of the gap. At 300, 600 and 900 K it is still rising at one of those limits.", "The remaining notes are on the crystal's structure and ground state.", "Without spin–orbit coupling, a wide gap in r²SCAN of an oxide of Bi is typically within about 10% of the measured edge of absorption."]}, "run_times": {"this_property": ["r²SCAN+SOC single point with band energies, 3 runs (19 atoms, 49 k-points): from 29 s (bands at 30 k-points) to 42 s (bands at 36 k-points) on 16 vCPUs, summing to 1.7 min.", "r²SCAN+SOC single point with band energies, 2 runs (19 atoms, 49 k-points, bands at 169 k-points): 2.0 to 3.7 min each on 16 vCPUs (Intel Xeon).", "BoltzTraP2, band interpolation and Boltzmann transport, 3 runs (19 atoms, 19 bands): from 20 s (259 irreducible k-points) to 39 s (469 irreducible k-points) on 4 vCPUs (AMD EPYC), summing to 92 s.", "Together these used 2.1 vCPU-hours."]}}